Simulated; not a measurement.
{"formula": "CuNbSe2", "space_group": "P6_3mc", "property": "orbital make-up of the electronic states", "method": {"name": "r²SCAN, with Löwdin's projections of the states", "program": "our DFT code", "known_error": "In our tests on 61 crystals, our DFT code and VASP agreed within 0.05 eV on a centre and 1 point on a share nine times in ten, but another choice of orbitals often changes a share by 10 to 60% of itself, and typically moves a centre by 0.1 eV, or by 0.3 for an early metal's d and 0.7 for a metal's p."}, "notes": ["Our DFT code projects the states on free atoms' orbitals, made orthogonal by Löwdin's method, and our own script averages over energy, so counts and shares are approximate.", "A shell's centre is the mean energy of the middle 80% of its filled states, over all its element's atoms, and its marks are the means around their 10% and 90% points. Its count includes its share of the bonds, so a formally empty shell has one too.", "Energies are from the Fermi level, and states are counted down to −12 eV, or −17 for Nb 4d and Se 4p. A shell may have gaps between its marks, so its centre is a mean and needn't be a level. Weight in a distant band can pull a mark far out, and the centre too.", "Densities of states are of both spins, and are converged to about 5%, except beside narrow peaks and in dips. Those at the Fermi level are averaged over about 0.1 eV, so beside a steep edge they take in its tail.", "The rest of the states lies in shells that aren't named, such as most elements' outer s, or in no orbital, as between the atoms. Most metals' empty p shells aren't projected on, so their neighbours' counts and shares take in part of that weight.", "These states are calculated without spin–orbit coupling, which would split Se 4p.", "The remaining notes are on the crystal's structure and ground state.", "r²SCAN puts Cu's and Ag's filled d levels too high, so such a compound's gap is typically 0.6 to 1.1 eV too narrow, and can close."], "structure": {"cell": {"a": 3.554, "c": 13.795}, "sites": [["Cu", "2b", "1/3", "2/3", 0], ["Nb", "2b", "1/3", "2/3", 0.2149], ["Se", "2b", "1/3", "2/3", 0.5928], ["Se", "2b", "1/3", "2/3", 0.8323]], "relaxed_in": "r²SCAN", "starting_structure": "a calculated one from the Alexandria database"}, "values": {"filled_shells": {"Cu 3d": {"electrons_per_atom": 9.7, "centre_eV": -3.47, "lower_mark_eV": -5.3, "upper_mark_eV": -2.4}, "Nb 4d": {"electrons_per_atom": 4.3, "centre_eV": -3.52, "lower_mark_eV": null, "upper_mark_eV": -1.2}, "Se 4p": {"electrons_per_atom": 4.5, "centre_eV": -5.13, "lower_mark_eV": -7.3, "upper_mark_eV": -2.5}}, "states_at_the_fermi_level_per_eV_per_atom": 0.031, "mean_states_per_eV_per_atom_in_ranges_from_the_fermi_level": {"−1.5 to 0 eV": 0.23, "−0.3 to 0 eV": 0.022, "0 to 0.3 eV": 0.11, "0 to 1.5 eV": 0.75}, "shares_at_the_fermi_level_percent": {"Nb 4d": 58, "Se 4p": 14, "Cu 3d": 6, "the rest": 22}, "states_at_the_fermi_level_per_eV_per_atom_of_its_element": {"Cu 3d": 0.008, "Nb 4d": 0.072, "Se 4p": 0.008}}, "ground_state": {"method": "r²SCAN", "program": "our DFT code", "energy_above_hull_meV_per_atom": 65, "magnetic_order": "none"}, "notes_on_the_results": {"notes": ["Part of Nb 4d lies far down, among the s bands, which pull its lower mark down to −8.9 eV, so that isn't given as a value.", "Within 1.5 eV of the Fermi level the density of states, per eV and atom and averaged over about 0.1 eV, is highest (1.71) at +1.25 eV. It stays above half of that from +0.83 to +1.48 eV. Within 1.5 eV of the Fermi level it is lowest (0.018) at −0.10 eV."]}, "run_times": {"this_property": ["Our DFT code, r²SCAN single point with density of states (8 atoms, 432 k-points, 2,205-point k-mesh for the density of states): 62 s on 4 vCPUs (AMD EPYC)."]}}